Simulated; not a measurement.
{"formula": "YSc3Hf", "space_group": "Pmma", "property": "plasma frequency and Fermi velocity", "method": {"name": "r²SCAN", "program": "The DFT code and BoltzTraP2 26.3.1", "known_error": "In our tests on 28 metals, its plasma frequencies missed the measured ones by 13% in the median and were mostly too high, most of all in the magnets Fe and FeSn, at 1.7 and 2.6 times the measured."}, "notes": ["BoltzTraP2 interpolated the bands from 2204 irreducible k-points. The sums over the Fermi surface are at 300 K, without spin–orbit coupling. The plasma frequency is Drude's, unscreened. All electrons are taken to have one mean free path λ, which isn't calculated. Correlations that make electrons heavier are left out.", "These are the figures of the magnetic order that is given, and can change much with that order."], "caution": "The crystal's structure or ground state is in some doubt; see the notes after the results.", "values": {"plasma_frequency_eV": 2.57, "rms_fermi_velocity_1e5_m_per_s": 2.26, "resistivity_times_mean_free_path_1e-16_ohm_m2": 17.8, "lowest_plasma_frequency_eV": 1.07, "highest_plasma_frequency_eV": 3.55, "resistivity_times_mean_free_path_along_best_axis_1e-16_ohm_m2": 9.78, "resistivity_times_mean_free_path_along_worst_axis_1e-16_ohm_m2": 90.8}, "structure": {"cell": {"a": 5.196, "b": 3.254, "c": 14.935}, "sites": [["Y", "2e", 0.25, 0, 0.1462], ["Sc", "2e", 0.25, 0, 0.5464], ["Sc", "2e", 0.25, 0, 0.7375], ["Sc", "2f", 0.25, 0.5, 0.9384], ["Hf", "2f", 0.25, 0.5, 0.3584]], "relaxed_in": "r²SCAN", "starting_structure": "a calculated one from the Alexandria database"}, "ground_state": {"method": "r²SCAN", "program": "dft", "energy_above_hull_meV_per_atom": 108, "magnetic_order": "antiferromagnetic", "kind_of_order_is_decided_in_this_method": false}, "notes_on_the_results": {"notes": ["The plasma frequency is 3.55 eV along b, 2.46 along a and 1.07 along c, with a root mean square of 2.57. On their own k-mesh, these sums have 1.25 states per eV and atom at the Fermi level.", "The resistivity times λ is 9.78 × 10⁻¹⁶ Ω m² along b, 17.9 along a and 90.8 along c, with a harmonic mean of 17.8.", "The remaining notes are on the crystal's structure and ground state.", "The magnetic order is undecided, since the lowest states are too close to rank with confidence. DFT often gives a metal weak moments that the real one lacks, so this one's may not be real."]}, "run_times": {"this_property": ["r²SCAN single point with band energies, 14 runs (20 atoms, 192 k-points, spin-polarised): from 1.7 min (bands at 308 k-points) to 5.5 min (bands at 441 k-points) on 16 vCPUs, summing to 51 min.", "BoltzTraP2, band interpolation and Boltzmann transport, 5 runs (20 atoms, 40 bands): from 5 s (52 irreducible k-points) to 46 s (2,204 irreducible k-points) on 4 vCPUs, summing to 72 s.", "Together these used 14 vCPU-hours."]}}